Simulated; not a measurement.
{"formula": "Y3Au7Al4", "space_group": "C2/m", "property": "electric field gradients and quadrupole couplings", "method": {"name": "r²SCAN", "program": "dft", "known_error": "These runs use's own PAW data, which differ from the ground state's."}, "notes": ["The gradients are for atoms at rest. Vzz is the tensor's principal value of largest size. A coupling is the size of eQVzz/h, for the isotope's tabulated quadrupole moment Q (Stone, IAEA, INDC(NDS)-0833, 2021). A site's number counts its element's sites in the structure's order.", "Spin–orbit coupling is left out, which can move the gradients at and beside Au. In our tests it moved some heavy elements' by next to nothing, and Bi's in Bi₂Se₃ by over half."], "caution": "Some of these results are doubtful; see the notes after them.", "structure": {"cell": {"a": 16.263, "b": 4.345, "c": 9.463, "beta": 125.68}, "sites": [["Y", "2a", 0, 0, 0], ["Y", "4i", 0.3182, 0, 0.3236], ["Au", "2c", 0, 0, 0.5], ["Au", "4i", 0.137, 0, 0.4014], ["Au", "4i", 0.3166, 0, 0.9416], ["Au", "4i", 0.4961, 0, 0.271], ["Al", "4i", 0.1297, 0, 0.8534], ["Al", "4i", 0.3249, 0, 0.6833]], "relaxed_in": "r²SCAN", "starting_structure": "a calculated one from the Alexandria database"}, "values": {"sites": {"Y1": {"Vzz_1e21_V_per_m2": 6.2, "asymmetry": 0.59}, "Y2": {"Vzz_1e21_V_per_m2": 4.13, "asymmetry": 0.73}, "Au1": {"Vzz_1e21_V_per_m2": 7.66, "asymmetry": 0.9, "Vzz_axis": "along b", "isotope": "197Au", "quadrupole_coupling_size_MHz": 101, "highest_NQR_line_MHz": 57.2}, "Au2": {"Vzz_1e21_V_per_m2": -9.18, "asymmetry": 0.34, "Vzz_axis": "along b", "isotope": "197Au", "quadrupole_coupling_size_MHz": 121, "highest_NQR_line_MHz": 61.9}, "Au3": {"Vzz_1e21_V_per_m2": -16.1, "asymmetry": 0.41, "Vzz_axis": "towards a neighbouring Au", "isotope": "197Au", "quadrupole_coupling_size_MHz": 213, "highest_NQR_line_MHz": 110}, "Au4": {"Vzz_1e21_V_per_m2": -16.7, "asymmetry": 0.73, "Vzz_axis": "at 35° to its shortest bond (to Al)", "isotope": "197Au", "quadrupole_coupling_size_MHz": 220, "highest_NQR_line_MHz": 119}, "Al1": {"Vzz_1e21_V_per_m2": 0.96, "asymmetry": 0.15, "isotope": "27Al", "quadrupole_coupling_size_MHz": 3.42, "highest_NQR_line_MHz": 1.02}, "Al2": {"Vzz_1e21_V_per_m2": 1.92, "asymmetry": 0.33, "isotope": "27Al", "quadrupole_coupling_size_MHz": 6.8, "highest_NQR_line_MHz": 2.0}}}, "ground_state": {"method": "r²SCAN", "program": "dft", "energy_above_hull_meV_per_atom": 48, "magnetic_order": "none"}, "notes_on_the_results": {"notes": ["At Au1, a coarser mesh of k-points changes the gradient by 7%.", "At Au2, a coarser mesh of k-points changes the gradient by 6%.", "By Löwdin's projections in the DFT code, Au2's d orbitals hold 9.58 electrons, and dxy + dx²−y² − (dxz + dyz)/2 − dz² is +0.02, with z along the axis of Vzz; Au3's d orbitals hold 9.57 electrons, and dxy + dx²−y² − (dxz + dyz)/2 − dz² is +0.01, with z along the axis of Vzz; Au4's d orbitals hold 9.62 electrons, and dxy + dx²−y² − (dxz + dyz)/2 − dz² is +0.02, with z along the axis of Vzz. These counts move charge from anions to cations, so they compare only between sites with like neighbours, and to about 0.03 electron. A positive imbalance makes Vzz more positive, but uneven p orbitals, which aren't counted, often outweigh it.", "The gradient at Au1, Au2, Au3 and Au4 is less sure than the known error says. Those of linear gold(I) were 11 to 38% too small, and those of square-planar gold(III) up to 1.9 mm/s off, most of all where the measured one is near zero.", "At Y1, Y2, Al1 and Al2, a coarser mesh of k-points may change the gradient by up to a quarter, or by 0.04 × 10²¹ V/m² where it is small.", "Where the asymmetry is near 1, Vzz's sign and axis say little."]}, "run_times": {"this_property": ["r²SCAN single point with electric field gradients (14 atoms, 675 k-points): 58 s on 16 vCPUs (Intel Xeon).", "r²SCAN single point with electric field gradients on a coarser k-mesh as a check (14 atoms, 324 k-points): 99 s on 4 vCPUs (Intel Xeon).", "r²SCAN single point (14 atoms, 324 k-points): 16 s on 16 vCPUs (AMD EPYC).", "Together these used 26 vCPU-minutes."]}}